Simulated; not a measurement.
{"formula": "Ni6ZnGe", "space_group": "P-6m2", "property": "orbital make-up of the electronic states", "method": {"name": "r²SCAN, with Löwdin's projections of the states", "program": "our DFT code", "known_error": "In our tests on 61 crystals, our DFT code and VASP agreed within 0.05 eV on a centre and 1 point on a share nine times in ten, but another choice of orbitals often changes a share by 10 to 60% of itself, and typically moves a centre by 0.1 eV, or by 0.3 for an early metal's d and 0.7 for a metal's p."}, "notes": ["Our DFT code projects the states on free atoms' orbitals, made orthogonal by Löwdin's method, and our own script averages over energy, so counts and shares are approximate.", "A shell's centre is the mean energy of the middle 80% of its filled states, over all its element's atoms, and its marks are the means around their 10% and 90% points. Its count includes its share of the bonds, so a formally empty shell has one too.", "In our tests against measurement (in arXiv:1505.05245 and arXiv:2007.11150), r²SCAN put the d states of Zn and Cd 1.6 to 3.2 eV too high.", "Energies are from the Fermi level, and states are counted down to −12 eV, or −17 for Zn 3d, Ge 4s and Ge 4p. A shell may have gaps between its marks, so its centre is a mean and needn't be a level. Weight in a distant band can pull a mark far out, and the centre too.", "Densities of states are of both spins, and are converged to about 5%, except beside narrow peaks and in dips. Those at the Fermi level are averaged over about 0.1 eV, so beside a steep edge they take in its tail.", "The rest of the states lies in shells that aren't named, such as most elements' outer s, or in no orbital, as between the atoms. Most metals' empty p shells aren't projected on, so their neighbours' counts and shares take in part of that weight."], "caution": "The crystal's structure or ground state is in some doubt; see the notes after the results.", "structure": {"cell": {"a": 5.026, "c": 4.034}, "sites": [["Ni", "3j", 0.5023, 0.4977, 0], ["Ni", "3k", 0.8315, 0.1685, 0.5], ["Zn", "1a", 0, 0, 0], ["Ge", "1d", "1/3", "2/3", 0.5]], "relaxed_in": "r²SCAN", "starting_structure": "a calculated one from the Alexandria database"}, "values": {"filled_shells": {"Ni 3d": {"electrons_per_atom": 8.9, "centre_eV": -1.94, "lower_mark_eV": -3.8, "upper_mark_eV": -0.6}, "Zn 3d": {"electrons_per_atom": 10.0, "centre_eV": -7.28, "lower_mark_eV": -7.5, "upper_mark_eV": -6.5}, "Ge 4s": {"electrons_per_atom": 1.5, "centre_eV": -9.92, "lower_mark_eV": -11.4, "upper_mark_eV": -4.1}, "Ge 4p": {"electrons_per_atom": 3.2, "centre_eV": -4.87, "lower_mark_eV": -7.5, "upper_mark_eV": -2.1}}, "states_at_the_fermi_level_per_eV_per_atom": 0.71, "mean_states_per_eV_per_atom_in_ranges_from_the_fermi_level": {"−1.5 to 0 eV": 1.94, "−0.3 to 0 eV": 0.96, "0 to 0.3 eV": 0.58, "0 to 1.5 eV": 0.45}, "shares_at_the_fermi_level_percent": {"Ni 3d": 87, "Ge 4p": 3, "Ge 4s": 1, "the rest": 10}, "states_at_the_fermi_level_per_eV_per_atom_of_its_element": {"Ni 3d": 0.82, "Zn 3d": 0.012, "Ge 4s": 0.03, "Ge 4p": 0.16}}, "ground_state": {"method": "r²SCAN", "program": "our DFT code", "energy_above_hull_meV_per_atom": 22, "magnetic_order": "antiferromagnetic", "kind_of_order_is_decided_in_this_method": false}, "notes_on_the_results": {"notes": ["Within 1.5 eV of the Fermi level the density of states, per eV and atom and averaged over about 0.1 eV, is highest (2.78) at −1.00 eV. Within 1.5 eV of the Fermi level it is lowest (0.30) at the upper end of that range.", "The remaining notes are on the crystal's structure and ground state.", "The magnetic order is undecided, since the lowest states are too close to rank with confidence. DFT often gives a metal weak moments that the real one lacks, so this one's may not be real.", "In its magnetic order, a distortion strains the crystal by up to 0.3%, which is averaged out in the structure that is given."]}, "run_times": {"this_property": ["Our DFT code, r²SCAN single point with density of states (16 atoms, 252 k-points, 1,664-point k-mesh for the density of states, spin-polarised): 2.2 min on 16 vCPUs (AMD EPYC)."]}}